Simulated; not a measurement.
{"formula": "Y2Ru2O7", "space_group": "Fd-3m", "property": "core-level shift in X-ray photoemission", "of": {"line": "Ru 3d", "reference": "ruthenium, in space group 194"}, "method": {"name": "r²SCAN without spin–orbit coupling, with a core electron taken out of one atom in a supercell of 88 atoms, and the valence electrons relaxed (ΔSCF). Our own script subtracts the reference crystal's result", "program": "VASP 6.6.1, with our DFT code and pydefect 0.10.1 for a charged supercell's images", "known_error": "Our only tests on magnets were ten lines of Fe, Co, Ni, NiO, Co₃Sn₂S₂, CuBi₂O₄ and VN (to which r²SCAN gives moments), of which divalent Cu's lay 1.5 eV below the measured one, and the others from 0.7 below to 0.4 above, while in ionic oxides without moments most lines were about 1 eV too high."}, "notes": ["The hole leaves the supercell charged. The screening part includes a correction of +0.28 eV for its periodic images, with the electrons' permittivity of 7.1 to 7.2 that our DFT code gives in PBEsol+U.", "Counted from the valence band's top, as the known error's measurements of such crystals are too, a shift tells as much of that top as of the atom's charge. Counted from the Fermi level, as most spectra are, the line would lie higher by up to that top's real distance from the conduction band. The top is r²SCAN's, whose error differs between kinds of state, so a small shift between two crystals with unlike tops may be the functional's.", "A positive shift is a higher binding energy than the reference's. The initial-state part is from the level's depth in the ground state, and the screening part is positive where the hole is screened less well than in the reference. Satellites, vibrations and surfaces are left out.", "The level's depth is from the crystal's own cell, and the screening part from two runs of the supercell with the same settings, with the hole and without. There the hole's atom is a species of its own, and the others may have softer PAW files.", "The reference was calculated at its measured structure.", "The remaining notes are on the crystal's structure and ground state.", "r²SCAN can choose the wrong magnetic order, or give one to a crystal that really has none."], "caution": "Some of these results are doubtful; see the notes after them.", "structure": {"origin_choice": 2, "cell": {"a": 10.148}, "sites": [["Y", "16c", 0, 0, 0], ["Ru", "16d", 0.5, 0.5, 0.5], ["O", "8a", 0.125, 0.125, 0.125], ["O", "48f", 0.4138, 0.125, 0.125]], "relaxed_in": "r²SCAN", "starting_structure": "a calculated one from the Materials Project"}, "values": {"binding_energy_shift_eV": null, "counted_from": "the valence band's top", "reference_counted_from": "the Fermi level"}, "ground_state": {"method": "r²SCAN", "program": "our DFT code", "energy_above_hull_meV_per_atom": 0, "magnetic_order": "antiferromagnetic", "kind_of_order_is_decided_in_this_method": false}, "notes_on_the_results": {"notes": ["Without any hole, VASP's electrons ended with other moments or a much narrower gap, and so not in the crystal's own state. These numbers are that other state's, and aren't counted as this crystal's values.", "These are the figures that aren't counted. Ru: 280.79 eV, which is 0.79 higher than in ruthenium: +0.94 from the level's depth in the ground state, and −0.15 from the screening of the hole.", "The spins were started in the crystal's antiferromagnetic order. The reference, ruthenium, is calculated with no moments allowed, so any shift includes what the moments themselves do. The calculated moment on Ru, if it is real, would split the line into a multiplet. That is left out, since the level is averaged over both spins, so a spectrum's tallest peak may lie elsewhere.", "In r²SCAN, whose gaps are usually too narrow, the hole pulls an empty level down to the valence band, and 0.5 electrons fall into it. That makes the energy less sure than usual. If a real hole does so too, its line has satellites, and this is the energy of its best screened part.", "The remaining notes are on the crystal's structure and ground state.", "The magnetic order is undecided, since the states that were compared may fill their orbitals differently.", "In its magnetic order, a distortion shifts atoms by up to 0.01 Å, which is averaged out in the structure that is given.", "Without a U, the gap in r²SCAN of a compound with moments on an open d shell can be several times too narrow.", "The ground state leaves out spin–orbit coupling, which is strong on Ru, and can change or remove the moments, and with them the order and any gap."]}, "run_times": {"this_property": ["Our DFT code, PBEsol+U DFPT permittivity and Born charges with their ground state (44 atoms, 64 k-points, 64-point k-mesh for the field's response in a reduced basis, spin-polarised): 11 min on 32 vCPUs (AMD EPYC).", "pydefect, image-charge correction: 1 s on 4 vCPUs (AMD EPYC).", "Its runs, timed or not, include those on its reference."]}}